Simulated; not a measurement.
{"material": "amorphous Zn₇₀Ga₁₆Sn₁₄ oxide", "family": "amorphous oxide semiconductors", "design": {"base": "Zn", "second": "Sn", "second_percent": 14, "third": "Ga", "third_percent": 16, "fourth": null, "fourth_percent": 0}, "nominal_atomic_percent": {"Ga": 7.21, "O": 54.95, "Sn": 6.31, "Zn": 31.53}, "method": "One cell of this glass, which learned potentials quenched from the melt and DFT then relaxed. One cell's values scatter about the glass's. Springs kept the hot anions from pairing. So fast a quench leaves more disorder than a real glass has, and the composition may really crystallise or unmix. VASP then calculated the cells in r²SCAN+rVV10 at one k-point, without spin. A cell counts as relaxed if no force is over 0.15 eV/Å. A learned potential proposes how the ions follow a strain or a field, and directions in which it slides are pinned. That can leave one cell's modulus a fifth too high. The moduli are Voigt's averages, an upper bound. Neighbours are counted within 1.32 times the cation's usual distance to its three nearest anions, and their means are over the cations. The mean bond length averages each kind of bond's median. The formation energy is from the elements' crystals and molecules, whose runs had their own cutoff and k-meshes, with no correction. The electrons' responses are plain r²SCAN's. ε∞ is from our DFT code, by perturbation theory on a 3×3×3 mesh, with the cells as VASP had relaxed them. The ions' part of κ is VASP's, with Born charges from a finite field at one k-point. The spectrum is VASP's, of independent electrons on a 3×3×3 mesh, with the empty bands raised by HSE06's shift. Tauc's line is fitted where α is 30,000 to 200,000 per cm, and no gap is given where it ends well below the cells' lowest transitions. The index is at 633 nm, from our DFT code's ε∞, with that spectrum's dispersion.", "check_against_measurements": {"summary": "Against measurements on dense films and bulk glasses of oxides and oxynitrides, this method's mean error, and its root-mean-square error in a change, were: density 1% low and 5% (45 cases); Young's modulus 18% low and 21% (29 cases); index 1% high and 3% (34 cases); dielectric constant κ 3% low and 37% (76 cases); Tauc gap 13% low and 23% (31 cases, and 1 with no value). Over amorphous materials of all sorts, they were 1% high and 2% for 50 bond lengths, and 1% high and 13% for 53 coordination numbers. No formation energy or thermal conductivity was compared. Those cases had ε∞ from VASP's finite field at one k-point, so the index and κ with our DFT code's ε∞ haven't been compared with measurements.", "properties": {"density": {"bar": "met", "least_change_taken_as_resolved": "12%"}, "Young's modulus": {"bar": "missed, with an error in a change of 21% (23% among films), against a bar of 11% and 64% for predicting no change", "least_change_taken_as_resolved": "26%"}, "refractive index": {"bar": "missed, with an error in a change of 4.1% among films, against a bar of 3.5% and 19% for predicting no change", "least_change_taken_as_resolved": "7%"}, "dielectric constant κ": {"bar": "missed, with an error in a change of 37% (45% among films), against a bar of 15% and 90% for predicting no change", "least_change_taken_as_resolved": "57%"}, "mean bond length": {"bar": "missed, with an error in a change of 2.7% among films, against a bar of 2% and 22% for predicting no change", "least_change_taken_as_resolved": "4%"}, "mean coordination number": {"bar": "missed, with an error in a change of 13% (15% among films), against a bar of 10% and 69% for predicting no change", "least_change_taken_as_resolved": "17%"}}}, "atoms_in_the_cell": {"Ga": 6, "O": 54, "Sn": 7, "Zn": 31}, "density_g_per_cm3": 5.751, "youngs_modulus_gpa": 110.17, "mean_coordination": 4.614, "mean_bond_length_angstrom": 1.998, "formation_energy_ev_per_atom": -1.678, "static_dielectric_constant": 13.275, "refractive_index": 2.076, "bulk_modulus_gpa": 118.465, "shear_modulus_gpa": 40.955, "electronic_dielectric_constant": 4.096, "hse06_gap_between_levels_at_gamma_ev": 2.566, "failures": [], "structure_from_the_learned_potential": {"cubic_cell_side_angstrom": 10.636, "positions_angstrom": {"Ga": [[8.453, 6.785, 5.519], [0.126, 4.981, 0.526], [1.817, 4.214, 5.787], [5.177, 8.865, 9.975], [10.266, 5.901, 8.025], [4.898, 1.49, 9.958]], "O": [[3.607, 5.995, 9.522], [9.537, 9.133, 9.3], [1.474, 5.855, 7.765], [8.071, 5.038, 5.228], [7.181, 3.284, 2.522], [6.855, 8.999, 2.521], [3.124, 3.799, 7.028], [1.574, 7.742, 3.82], [7.612, 2.598, 6.628], [9.284, 8.008, 1.134], [4.12, 10.487, 9.912], [5.924, 1.81, 8.466], [6.051, 1.543, 0.745], [2.227, 8.302, 6.295], [6.799, 9.788, 10.225], [9.55, 7.278, 6.962], [4.567, 1.11, 6.065], [3.418, 2.518, 9.518], [1.016, 3.851, 9.945], [1.363, 6.592, 0.795], [10.395, 10.032, 6.417], [7.023, 7.893, 5.398], [1.137, 1.786, 1.796], [4.196, 6.563, 6.422], [1.681, 2.646, 4.696], [6.147, 4.972, 7.82], [6.708, 0.745, 4.378], [0.011, 2.437, 7.005], [2.101, 0.571, 7.041], [1.701, 8.601, 9.149], [0.377, 4.753, 2.389], [5.218, 4.068, 4.66], [9.19, 4.019, 0.511], [10.038, 6.292, 9.81], [7.229, 6.181, 2.529], [8.466, 2.002, 9.373], [1.743, 0.008, 4.224], [6.534, 4.158, 10.368], [4.642, 8.35, 8.276], [3.889, 8.306, 0.652], [1.0, 9.571, 1.065], [3.924, 4.566, 1.375], [7.175, 9.946, 7.316], [8.724, 0.847, 1.691], [9.145, 4.413, 7.936], [9.691, 2.169, 4.44], [2.538, 5.358, 4.49], [0.111, 4.888, 5.538], [9.665, 7.441, 4.256], [4.514, 8.961, 4.947], [4.12, 2.35, 2.861], [6.252, 7.254, 10.54], [4.195, 6.798, 2.872], [0.62, 0.961, 9.745]], "Sn": [[9.247, 3.579, 6.003], [0.648, 1.1, 5.651], [3.319, 6.405, 0.965], [0.18, 8.032, 10.491], [3.357, 7.277, 4.696], [7.244, 3.442, 8.494], [2.902, 7.311, 7.949]], "Zn": [[10.324, 2.614, 8.967], [2.576, 4.379, 8.877], [5.169, 2.053, 4.453], [3.513, 1.919, 7.499], [10.414, 0.571, 0.844], [4.879, 4.721, 6.422], [3.739, 4.348, 3.337], [8.903, 9.141, 7.424], [7.467, 0.405, 8.915], [1.913, 2.241, 0.075], [6.973, 10.557, 1.409], [1.325, 9.326, 2.889], [2.508, 1.499, 3.173], [8.448, 7.767, 2.797], [8.06, 2.442, 0.686], [5.412, 3.217, 1.524], [6.322, 9.469, 4.315], [5.612, 5.717, 9.514], [7.986, 8.236, 10.369], [8.06, 1.698, 3.407], [7.744, 5.039, 1.12], [0.244, 3.029, 3.082], [0.386, 8.318, 5.569], [6.811, 4.738, 3.807], [0.475, 6.034, 3.773], [3.298, 10.203, 5.807], [5.751, 8.26, 6.739], [2.598, 9.75, 0.01], [0.855, 10.292, 8.301], [5.817, 7.448, 1.968], [6.535, 0.949, 6.424]]}}, "structure_relaxed_by_dft": {"cubic_cell_side_angstrom": 10.613, "positions_angstrom": {"Ga": [[8.437, 6.764, 5.492], [0.117, 4.984, 0.521], [1.805, 4.216, 5.805], [5.17, 8.844, 9.95], [10.243, 5.888, 7.994], [4.902, 1.493, 9.934]], "O": [[3.59, 5.994, 9.505], [9.534, 9.145, 9.261], [1.476, 5.822, 7.724], [8.048, 5.016, 5.206], [7.176, 3.274, 2.52], [6.834, 8.986, 2.519], [3.132, 3.783, 7.026], [1.584, 7.717, 3.786], [7.604, 2.576, 6.615], [9.269, 8.012, 1.124], [4.118, 10.469, 9.892], [5.921, 1.804, 8.433], [6.057, 1.542, 0.743], [2.212, 8.275, 6.276], [6.793, 9.764, 10.211], [9.531, 7.273, 6.938], [4.55, 1.104, 6.044], [3.422, 2.528, 9.514], [1.017, 3.853, 9.922], [1.353, 6.586, 0.798], [10.348, 10.026, 6.386], [6.997, 7.863, 5.379], [1.141, 1.778, 1.804], [4.193, 6.543, 6.41], [1.684, 2.647, 4.688], [6.145, 4.959, 7.799], [6.702, 0.735, 4.378], [0.044, 2.47, 6.994], [2.088, 0.562, 7.041], [1.706, 8.578, 9.13], [0.347, 4.748, 2.385], [5.198, 4.047, 4.64], [9.153, 4.029, 0.472], [10.007, 6.298, 9.778], [7.218, 6.181, 2.521], [8.459, 1.993, 9.357], [1.73, 10.611, 4.227], [6.494, 4.143, 10.351], [4.617, 8.345, 8.252], [3.886, 8.287, 0.663], [1.004, 9.556, 1.056], [3.873, 4.534, 1.363], [7.136, 9.902, 7.316], [8.712, 0.838, 1.701], [9.111, 4.402, 7.921], [9.676, 2.155, 4.445], [2.527, 5.343, 4.485], [0.095, 4.896, 5.53], [9.654, 7.444, 4.242], [4.499, 8.935, 4.931], [4.121, 2.323, 2.842], [6.245, 7.23, 10.504], [4.196, 6.763, 2.865], [0.633, 0.967, 9.732]], "Sn": [[9.224, 3.57, 5.989], [0.649, 1.103, 5.647], [3.305, 6.388, 0.973], [0.186, 8.027, 10.463], [3.351, 7.252, 4.681], [7.237, 3.431, 8.48], [2.892, 7.29, 7.931]], "Zn": [[10.313, 2.614, 8.954], [2.588, 4.362, 8.867], [5.177, 2.042, 4.437], [3.502, 1.904, 7.489], [10.391, 0.574, 0.842], [4.879, 4.696, 6.405], [3.699, 4.305, 3.33], [8.867, 9.116, 7.389], [7.478, 0.391, 8.907], [1.919, 2.25, 0.092], [6.954, 10.538, 1.416], [1.307, 9.31, 2.881], [2.513, 1.475, 3.179], [8.436, 7.778, 2.788], [8.054, 2.441, 0.697], [5.399, 3.221, 1.515], [6.308, 9.448, 4.318], [5.59, 5.7, 9.486], [7.976, 8.207, 10.327], [8.056, 1.686, 3.411], [7.71, 5.039, 1.108], [0.263, 3.024, 3.087], [0.379, 8.309, 5.556], [6.785, 4.737, 3.789], [0.481, 6.027, 3.766], [3.29, 10.169, 5.811], [5.723, 8.225, 6.722], [2.598, 9.751, 0.019], [0.821, 10.263, 8.292], [5.8, 7.441, 1.963], [6.508, 0.934, 6.432]]}}, "run_times": ["r²SCAN response to a field in our DFT code, 4 runs (98 to 102 atoms): 27 to 31 s each on one H100."]}